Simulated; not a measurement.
{"formula": "BaCa2As2", "space_group": "P-3m1", "property": "refractive index and optical absorption", "method": {"name": "r²SCAN+rVV10 by independent particles, moved to HSE06's gap, without excitons, local fields, phonons or spin–orbit coupling", "program": "dft", "known_error": "In our tests on 54 crystals with direct gaps over 1.2 eV, it missed the refractive index measured below the gap by 3% on average, while Abbe numbers were about a quarter too high, and absorption near the edge was often only half the measured."}, "notes": ["The onsets share the error of HSE06's gap. In our tests on 150 semiconductors to which it gave 1 to 4 eV, HSE06 missed the measured gap by 0.3 eV on average, and was up to about 1 eV too narrow in ionic ones.", "The remaining notes are on the crystal's structure and ground state.", "The gap in r²SCAN+rVV10 is typically 20 to 30% too narrow, by our tests."], "values": {"refractive_index_at_long_wavelengths": 2.55, "electronic_permittivity": 6.5, "refractive_index_at_589_nm": 2.98, "refractive_index_at_589_nm_by_polarisation": {"across c": 3.0, "along c": 2.94}, "birefringence_at_long_wavelengths": 0.04, "birefringence_at_589_nm": 0.064, "abbe_number": null, "onset_of_direct_absorption_at_1_per_μm_eV": 2.22, "onset_above_band_gap_eV": 0.17, "onset_of_direct_absorption_at_10_per_μm_eV": 2.64, "direct_absorption_at_589_nm_per_μm": 0, "efficiency_of_an_ideal_solar_cell_0.5_μm_thick_by_direct_absorption_percent": 16.3}, "structure": {"cell": {"a": 4.859, "c": 7.948}, "sites": [["Ba", "1a", 0, 0, 0], ["Ca", "2d", "1/3", "2/3", 0.3622], ["As", "2d", "1/3", "2/3", 0.7442]], "relaxed_in": "r²SCAN+rVV10", "starting_structure": "a calculated one, made by putting other elements into a structure from the Materials Project or the Crystallography Open Database and relaxing it with the learned potential PET-OMat"}, "ground_state": {"method": "r²SCAN+rVV10", "program": "dft", "energy_above_hull_meV_per_atom": 0, "magnetic_order": "none"}, "notes_on_the_results": {"notes": ["Every transition is moved up by 0.42 eV, which makes the least direct gap 2.22 eV, as in HSE06. The band gap in HSE06 is 2.04 eV, and without phonons nothing is absorbed between the two.", "The transition across r²SCAN+rVV10's least direct gap, at M, is allowed: its Kane energy 2|p|²/m is 1.19 eV, as a mean over polarisations (1.8 across c and 0.00 along c).", "Some polarisation reaches 1 per μm at 2.22 eV, and at 2.51 eV all of them do, a spread of 0.29 eV. By axis, it is first reached at 2.22 eV across c and 2.51 eV along c.", "Up to 9 eV, the mean ε₂, smoothed, has peaks of 9.4 at 4.1 eV and 9.1 at 4.9 eV.", "The mean index rises by 0.3517 from 656 to 486 nm, for an Abbe number of 5.7, which doesn't count, since the crystal absorbs at or near those wavelengths.", "Sunlight (AM1.5G) offers 13.7 mA/cm² above the band gap of 2.04 eV, of which a film 500 nm thick on a mirror, with no reflection at its front, absorbs 10.2 by direct transitions. With only the radiative loss of a perfect absorber with that gap, a film's efficiency would be 16.3%."]}, "run_times": {"this_property": ["HSE06 single point with band energies (5 atoms, 75 k-points, bands at 6 k-points): 13 s on 16 vCPUs (AMD EPYC).", "r²SCAN+rVV10 single point with independent-particle optics, 2 runs (5 atoms, 144 k-points): 9 s (1 k-point for the optics, 26 empty bands) and 2.6 min (44 empty bands) on 4 vCPUs (Intel Xeon).", "Together these used 15 vCPU-minutes."]}}